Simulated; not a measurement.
{"formula": "NdRu4Sb12", "space_group": "Im-3", "property": "plasma frequency and Fermi velocity", "method": {"name": "r²SCAN", "program": "Our DFT code and BoltzTraP2 26.3.1", "known_error": "In our tests on 28 metals, its plasma frequencies missed the measured ones by 13% in the median and were mostly too high, most of all in the magnets Fe and FeSn, at 1.7 and 2.6 times the measured."}, "notes": ["BoltzTraP2 interpolated the bands from 213 irreducible k-points. The sums over the Fermi surface are at 300 K, without spin–orbit coupling. The plasma frequency is Drude's, unscreened. All electrons are taken to have one mean free path λ, which isn't calculated. Correlations that make electrons heavier are left out.", "The remaining notes are on the crystal's structure and ground state.", "Nd is calculated as trivalent, with its 4f electrons held in the core, so their moment and levels are left out. Its PAW file is pslibrary's, regenerated with an added f projector that was set by agreement with VASP.", "The ground state's values with spin–orbit coupling are our DFT code's without it, plus the changes that VASP finds in r²SCAN, since our DFT code can't add it with our PAW files that hold 4f electrons in the core."], "values": {"plasma_frequency_eV": 1.84, "rms_fermi_velocity_1e5_m_per_s": 2.34, "resistivity_times_mean_free_path_1e-16_ohm_m2": 38.6}, "structure": {"cell": {"a": 9.33}, "sites": [["Nd", "2a", 0, 0, 0], ["Ru", "8c", 0.25, 0.25, 0.25], ["Sb", "24g", 0, 0.1577, 0.3407]], "relaxed_in": "r²SCAN", "starting_structure": "a calculated one from the Materials Project"}, "ground_state": {"method": "r²SCAN", "program": "our DFT code", "energy_above_hull_meV_per_atom": 0, "magnetic_order_without_4f_moments": "none"}, "notes_on_the_results": {"notes": ["On their own k-mesh, these sums have 0.57 states per eV and atom at the Fermi level."]}, "run_times": {"this_property": ["Our DFT code, r²SCAN single point with band energies (17 atoms, 5×5×5 k-mesh, bands at 18 k-points): 20 s on 4 vCPUs (AMD EPYC).", "Our DFT code, r²SCAN single point with band energies, 6 runs (17 atoms, 5×5×5 k-mesh): from 11 s (bands at 35 k-points) to 43 s (bands at 320 k-points) on 16 vCPUs (AMD EPYC), summing to 3.1 min.", "BoltzTraP2, band interpolation and Boltzmann transport, 4 runs (17 atoms, 6 bands): from 2 s (83 irreducible k-points) to 3 s (213 irreducible k-points) on 4 vCPUs (AMD EPYC), summing to 11 s.", "Together these used 52 vCPU-minutes."]}}